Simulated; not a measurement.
{"formula": "Ag2RuO4", "space_group": "C2/m", "property": "relaxed structure and formation energy", "method": {"name": "r²SCAN", "program": "dft", "known_error": "On oxides and halides in our tests, it missed measured formation enthalpies by 0.07 eV per atom and volumes by 1% on average. Its competing phases and elements may have used any of our builds. Put on one zero, their energies agreed within 0.13 meV per atom in nine of ten, but about one magnetic run in fifty ended in another state."}, "notes": ["A learned potential took the relaxation's first steps, and DFT finished it. No distortion of lower symmetry was looked for, except any that an order of spins or orbitals brings, so the crystal may be unstable against one.", "The hull is built from a list of measured and predicted phases of these elements, in the same method. Most of those were relaxed by a learned potential and then loosely by DFT, which in a few left the potential's cell as it was.", "In our tests the cohesive energies of 22 transition metals missed by 0.4 eV per atom on average, and a compound carries its elements' errors in proportion.", "The states at the Fermi level are averaged over about 0.1 eV.", "A label such as O1 counts that element's sites, in the structure's order.", "The formation energy is relative to fcc Ag, hcp Ru and O₂ molecules.", "Our list of phases has no other structure of this formula, so none was compared.", "r²SCAN puts Cu's and Ag's filled d levels too high, so such a compound's gap is typically 0.8 to 1.5 eV too narrow, and can close."], "values": {"formation_energy_eV_per_atom": -0.597, "energy_above_hull_meV_per_atom": 20, "cohesive_energy_eV_per_atom": 3.94, "band_gap_eV": 0.0, "states_at_fermi_level_per_eV_per_atom": 0.25, "unenhanced_sommerfeld_coefficient_mJ_per_K2_per_mol_of_atoms": 0.58, "density_g_per_cm3": 7.16, "volume_Å3_per_atom": 12.61, "magnetic_order": "none", "dimensions_of_bonding": 3, "is_polar": false, "nearest_neighbours_Å": {"Ru–O": 1.82, "Ag–O": 2.11}, "neighbours": {"Ag": "4 O (1 at 2.11, 1 at 2.16 and 2 at 2.43 Å, the nearest two 171° apart) and 4 Ag (2 at 2.97 and 2 at 3.06 Å)", "Ru": "6 O (2 at 1.82 and 4 at 1.98 Å) [RuO₆ octahedron, angles 79 to 101°]", "O1": "1 Ru at 1.82 Å and 3 Ag (1 at 2.16 and 2 at 2.43 Å)", "O2": "2 Ru at 1.98 Å and 1 Ag at 2.11 Å"}, "shortest_distances_of_other_pairs_Å": {"Ru–Ru": 3.06, "Ag–Ru": 3.48}, "lowest_mixture_of_other_formulas": [{"formula": "AgRuO3", "space_group": "R-3c", "share_of_atoms": 0.714, "formation_energy_eV_per_atom": -0.802, "structure_is_from": "our own calculations"}, {"formula": "AgO", "space_group": "P2_1/c", "share_of_atoms": 0.286, "formation_energy_eV_per_atom": -0.156, "structure_is_from": "the Materials Project"}], "energy_above_that_mixture_meV_per_atom": 20}, "structure": {"cell": {"a": 12.192, "b": 3.055, "c": 5.128, "beta": 112.44}, "sites": [["Ag", "4i", 0.3072, 0, 0.3383], ["Ru", "2a", 0, 0, 0], ["O", "4i", 0.1439, 0, 0.9707], ["O", "4i", 0.4486, 0, 0.7349]], "relaxed_in": "r²SCAN", "before_relaxation": {"source": "a guess, made by putting other elements into another crystal's structure, and relaxing or resizing it with learned potentials", "space_group": "C2/m", "cell": {"a": 12.319, "b": 3.061, "c": 4.985, "beta": 112.25}, "sites": [["Ag", "4i", 0.3029, 0, 0.3375], ["Ru", "2a", 0, 0, 0], ["O", "4i", 0.1431, 0, 0.9651], ["O", "4i", 0.4488, 0, 0.73]]}}, "notes_on_the_results": {"notes": ["Through its 4 O, Ag shares edges with 2 Ag, and corners with 2 Ag (Ag–O–Ag 78°) and 5 Ru. Through its 6 O, Ru shares edges with 2 Ru, and corners with 10 Ag.", "The relaxed crystal is itself among the listed phases, one built by analogy with a form of Ag₂IrO₄.", "No lower state came from starting with parallel or opposed spins. The first, coarse run had moments, which died in the relaxation.", "It has no gap, as the valence and conduction bands overlap, by at least 0.30 eV."]}, "run_times": {"relaxation_and_ground_state": ["The learned potential PET-MAD, first guess at the structure, which DFT may not use (7 atoms): 13 s on 4 vCPUs (Intel Xeon).", "r²SCAN single point, 12 runs (7 atoms): from 9 s (392 k-points, light settings) to 32 s (405 k-points, spin-polarised, light settings) on 4 vCPUs (AMD EPYC), summing to 3.2 min.", "r²SCAN single point, 8 runs: from 10 s to 40 s (both of those: 14 atoms, 216 k-points, spin-polarised, light settings) on 16 vCPUs (AMD EPYC), summing to 2.4 min.", "r²SCAN relaxation, 2 runs (7 atoms, 450 k-points, spin-polarised, 7 steps): 18 to 19 s each on 16 vCPUs (AMD EPYC).", "r²SCAN single point with band energies, 3 runs (7 atoms, 512 k-points): from 10 s (bands at 732 k-points) to 15 s (bands at 1,325 k-points) on 16 vCPUs (AMD EPYC), summing to 35 s.", "r²SCAN single point with band energies, 2 runs (7 atoms, 512 k-points): 14 s (bands at 15 k-points) and 18 s (bands at 44 k-points) on 4 vCPUs (AMD EPYC).", "Together these used 74 vCPU-minutes."]}}